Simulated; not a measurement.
{"material": "Pd₂Ga on ZnSe(001)", "family": "metallic compounds on III–V and II–VI semiconductors", "design": {"semiconductor": "ZnSe", "face": "(001)", "contact": "Pd2Ga"}, "name": "Pd₂Ga on ZnSe(001)", "semiconductor": "ZnSe", "semiconductor_face": "(001)", "contact": "Pd2Ga", "contact_structure": "relaxed from COD 8102983", "contact_space_group": "Pnma", "spin": "none, so any magnetic order is left out", "terminating_element": null, "segregated_element": null, "method": "Periodic cells of alternating semiconductor and contact, each with two interfaces and its own orientation of the contact, which takes the strain. The learned potential PET-MAD chose each cell's endings and arrangement. Our DFT code then relaxed all but the semiconductor's middle in r²SCAN (PAW, 480 eV). A barrier joins r²SCAN's Fermi level to the bulk's HSE06 band edges through the electrostatic potential in that middle, with spin–orbit coupling in the valence edge. It and the interface energy are means of the cell's two interfaces. The interface energy is against the bulk semiconductor and the strained contact, whose strain energy is the learned potential's, at the chemical potentials given, and against the pure element for any added atoms. A relaxation has settled once its forces are under 0.12 eV/Å and the next step promises under 0.03 eV, or once they are under 0.35 eV/Å and two steps have gained under 0.03 eV.", "check_against_measurements": {"summary": "This method failed its comparison with measurements on such contacts. Against 47 published barriers of cleanly laid contacts on III–V crystals, nearly all pure metals and two on an antimony-covered face, it was 0.30 eV off (root mean square), and 0.19 eV too low on average. The difference between two contacts on one crystal was 0.22 eV off, which is worse than the 0.17 eV of predicting none, though the difference between two semiconductors under one metal did beat that. These compounds, the ordered alloys and interface energies are unchecked. So these values are this method's, and aren't known to be a real contact's.", "properties": {}}, "notes": ["every interface is clean and at 0 K; the search lets the outer 3 to 4 Å of each crystal mix, which for a reactive metal can take up most or all of the contact, as that may be only 11 Å thick", "the search is short and can miss the lowest arrangement, and the barriers have no image lowering or band bending", "the k-mesh is shifted to leave out the zone's centre, so states at a band's very edge aren't sampled; a negative barrier means that the Fermi level lies in the band, and its size is rough", "VASP supplied the band edges' small steps from the k-mesh to the true extrema, and the spin–orbit shift", "the comparison with measurements above has no II–VI crystal; in a separate one, electron barriers on ZnS, ZnTe and CdTe were nearly 0.4 eV too low"], "caution": "Some of these results are doubtful; see the notes after them.", "electron_barrier_eV": 1.31, "hole_barrier_eV": 0.98, "hse06_band_gap_eV": 2.29, "interface_energy_J_per_m2": 1.05, "values_are": "means over the cells", "cells_without_a_result": 0, "barrier_standard_error_eV": 0.1, "barrier_standard_error_is": "from the 0.14 eV by which such a contact's cells usually scatter", "chemical_potentials_against_the_elements_eV": {"Zn": -0.85, "Se": -0.85, "Pd": -0.49, "Ga": -0.98}, "cells": [{"contact_face": "(100)", "contact_strains_percent": [2.8, -1.1], "area_angstrom2": 64.2, "formula": "Ga24Pd48Se36Zn32", "electron_barrier_eV": 1.34, "hole_barrier_eV": 0.95, "interface_energy_J_per_m2": 0.99, "k_mesh": [4, 4, 1], "largest_force_eV_per_angstrom": 0.069, "relaxation_settled": true, "thickest_mixed_layer_angstrom": 0.0, "contact_atoms": 72, "contact_atoms_over_3.6_angstrom_from_the_semiconductors": 54, "structure_from_the_learned_potential": {"lattice_angstrom": [[8.015, 0.0, 0.0], [0.0, 8.015, 0.0], [0.75, -4.014, 41.505]], "species": ["Pd", "Pd", "Pd", "Pd", "Pd", "Pd", "Ga", "Ga", "Ga", "Ga", "Pd", "Pd", "Pd", "Pd", "Se", "Se", "Se", "Se", "Zn", "Zn", "Zn", "Zn", "Se", "Se", "Se", "Se", "Zn", "Zn", "Zn", "Zn", "Se", "Se", "Se", "Se", "Zn", "Zn", "Zn", "Zn", "Se", "Se", "Se", "Se", "Zn", "Zn", "Zn", "Zn", "Se", "Se", "Se", "Se", "Zn", "Zn", "Zn", "Zn", "Se", "Se", "Se", "Se", "Zn", "Zn", "Zn", "Zn", "Se", "Se", "Se", "Se", "Zn", "Zn", "Zn", "Zn", "Se", "Se", "Se", "Se", "Zn", "Zn", "Zn", "Zn", "Se", "Se", "Se", "Se", "Pd", "Pd", "Ga", "Ga", "Pd", "Pd", "Ga", "Ga", "Pd", "Pd", "Pd", "Pd", "Pd", "Pd", "Pd", "Pd", "Ga", "Ga", "Ga", "Ga", "Pd", "Pd", "Pd", "Pd", "Pd", "Pd", "Pd", "Pd", "Ga", "Ga", "Ga", "Ga", "Pd", "Pd", "Pd", "Pd", "Pd", "Pd", "Pd", "Pd", "Ga", "Ga", "Ga", "Ga", "Pd", "Pd", "Pd", "Pd", "Pd", "Pd", "Pd", "Pd", "Ga", "Ga", "Ga", "Ga", "Pd", "Pd"], "cartesian_positions_angstrom": [[5.458, 8.012, -15.377], [5.46, 4.001, -15.374], [0.593, 6.011, -14.846], [0.585, 2.003, -14.844], [3.525, 2.003, -14.391], [3.532, 6.01, -14.387], [6.108, 6.009, -13.973], [6.098, 1.997, -13.961], [2.017, 4.009, -13.701], [2.021, 8.017, -13.701], [7.576, 4.008, -13.055], [7.58, 8.014, -13.054], [4.362, 0.004, -12.711], [4.354, 4.004, -12.709], [7.955, 6.01, -11.423], [7.956, 2.004, -11.422], [4.059, 6.012, -11.247], [4.059, 2.003, -11.241], [1.956, 6.011, -9.981], [1.955, 2.003, -9.978], [6.077, 2.003, -9.86], [6.075, 6.01, -9.862], [1.986, 4.009, -8.548], [1.986, 8.013, -8.547], [6.026, 8.013, -8.461], [6.027, 4.007, -8.461], [3.987, 0.001, -7.097], [3.987, 4.008, -7.097], [0.02, 4.008, -7.07], [0.02, 0.0, -7.069], [3.999, 6.011, -5.675], [4.0, 2.004, -5.675], [0.007, 6.011, -5.656], [0.006, 2.005, -5.657], [6.011, 2.004, -4.25], [6.011, 6.011, -4.25], [2.004, 2.004, -4.25], [2.004, 6.011, -4.25], [6.011, 4.007, -2.834], [6.011, 8.014, -2.834], [2.004, 4.007, -2.834], [2.004, 8.014, -2.834], [0.0, 8.014, -1.417], [0.0, 4.007, -1.417], [4.007, 8.014, -1.417], [4.007, 4.007, -1.417], [0.0, 2.004, 0.0], [0.0, 6.011, 0.0], [4.007, 2.004, 0.0], [4.007, 6.011, 0.0], [2.004, 6.011, 1.417], [2.004, 2.004, 1.417], [6.011, 6.011, 1.417], [6.011, 2.004, 1.417], [2.004, 8.014, 2.834], [2.004, 4.007, 2.834], [6.011, 8.014, 2.834], [6.011, 4.007, 2.834], [4.007, 4.007, 4.25], [4.007, 8.014, 4.25], [0.0, 4.007, 4.25], [0.0, 0.0, 4.25], [4.007, 6.01, 5.662], [4.006, 2.004, 5.662], [-0.001, 6.011, 5.668], [-0.001, 2.003, 5.668], [2.008, 6.01, 7.083], [6.007, 6.011, 7.084], [2.007, 2.003, 7.084], [6.007, 2.004, 7.085], [2.003, 4.006, 8.5], [6.007, 4.007, 8.505], [6.007, 8.014, 8.506], [2.003, -0.002, 8.5], [4.003, 4.007, 9.927], [4.003, 8.014, 9.927], [0.001, 4.008, 9.936], [0.001, 0.001, 9.936], [3.972, 6.01, 11.328], [0.016, 2.004, 11.306], [0.016, 6.011, 11.306], [3.972, 2.002, 11.328], [2.015, 2.005, 12.855], [2.015, 6.012, 12.855], [4.804, 6.011, 13.731], [4.804, 2.005, 13.731], [7.354, 2.003, 13.712], [7.354, 6.011, 13.712], [0.811, 0.001, 14.154], [0.809, 4.008, 14.156], [3.324, -0.0, 14.5], [3.323, 4.007, 14.5], [6.049, 4.009, 15.103], [6.049, 0.002, 15.104], [1.538, 2.002, 15.629], [1.539, 6.01, 15.629], [4.358, 2.002, 16.313], [4.358, 6.009, 16.313], [6.988, 2.004, 16.405], [6.988, 6.011, 16.405], [2.951, -0.0, 17.017], [2.951, 4.007, 17.017], [0.342, -0.001, 17.193], [0.342, 4.006, 17.192], [5.514, -0.002, 17.881], [5.514, 4.005, 17.881], [2.133, 2.002, 18.359], [2.133, 6.009, 18.36], [7.289, 2.0, 18.989], [7.289, 6.008, 18.989], [4.689, 2.001, 19.203], [4.689, 6.008, 19.203], [0.678, -0.003, 19.739], [0.678, 4.004, 19.739], [3.288, -0.004, 19.954], [3.288, 4.004, 19.954], [6.147, -0.003, 20.611], [6.147, 4.004, 20.611], [1.498, 2.0, 21.088], [1.498, 6.008, 21.089], [4.353, 1.999, 21.765], [4.353, 6.007, 21.766], [6.965, 2.001, 21.932], [6.966, 6.008, 21.93], [2.946, -0.003, 22.495], [2.946, 4.004, 22.495], [0.347, -0.004, 22.672], [0.347, 4.002, 22.672], [5.515, -0.005, 23.358], [5.516, 4.001, 23.356], [2.103, 1.999, 23.846], [2.103, 6.006, 23.847], [7.285, 1.995, 24.474], [7.284, 6.003, 24.47], [4.702, 1.998, 24.654], [4.702, 6.005, 24.652], [0.677, -0.008, 25.218], [0.676, 4.001, 25.218], [3.276, -0.006, 25.351], [3.276, 4.0, 25.351]]}, "structure_relaxed_in_r2scan": {"lattice_angstrom": [[8.015, 0.0, 0.0], [0.0, 8.015, 0.0], [0.686, -4.012, 41.546]], "species": ["Pd", "Pd", "Pd", "Pd", "Pd", "Pd", "Ga", "Ga", "Ga", "Ga", "Pd", "Pd", "Pd", "Pd", "Se", "Se", "Se", "Se", "Zn", "Zn", "Zn", "Zn", "Se", "Se", "Se", "Se", "Zn", "Zn", "Zn", "Zn", "Se", "Se", "Se", "Se", "Zn", "Zn", "Zn", "Zn", "Se", "Se", "Se", "Se", "Zn", "Zn", "Zn", "Zn", "Se", "Se", "Se", "Se", "Zn", "Zn", "Zn", "Zn", "Se", "Se", "Se", "Se", "Zn", "Zn", "Zn", "Zn", "Se", "Se", "Se", "Se", "Zn", "Zn", "Zn", "Zn", "Se", "Se", "Se", "Se", "Zn", "Zn", "Zn", "Zn", "Se", "Se", "Se", "Se", "Pd", "Pd", "Ga", "Ga", "Pd", "Pd", "Ga", "Ga", "Pd", "Pd", "Pd", "Pd", "Pd", "Pd", "Pd", "Pd", "Ga", "Ga", "Ga", "Ga", "Pd", "Pd", "Pd", "Pd", "Pd", "Pd", "Pd", "Pd", "Ga", "Ga", "Ga", "Ga", "Pd", "Pd", "Pd", "Pd", "Pd", "Pd", "Pd", "Pd", "Ga", "Ga", "Ga", "Ga", "Pd", "Pd", "Pd", "Pd", "Pd", "Pd", "Pd", "Pd", "Ga", "Ga", "Ga", "Ga", "Pd", "Pd"], "cartesian_positions_angstrom": [[5.549, 8.015, -15.365], [5.549, 4.005, -15.366], [0.655, 6.011, -14.859], [0.652, 2.004, -14.859], [3.609, 2.003, -14.366], [3.612, 6.011, -14.366], [6.203, 6.009, -14.01], [6.2, 2.003, -14.006], [2.012, 4.008, -13.746], [2.012, 8.014, -13.746], [7.578, 4.006, -13.06], [7.579, 8.014, -13.06], [4.312, 0.0, -12.676], [4.312, 4.007, -12.676], [7.924, 6.01, -11.413], [7.925, 2.003, -11.413], [4.012, 6.011, -11.234], [4.013, 2.004, -11.232], [1.907, 6.01, -9.969], [1.907, 2.003, -9.968], [6.051, 2.004, -9.868], [6.05, 6.011, -9.868], [1.966, 4.007, -8.538], [1.965, 8.014, -8.538], [6.007, 8.014, -8.468], [6.007, 4.008, -8.468], [3.972, 0.0, -7.1], [3.972, 4.007, -7.1], [0.001, 4.008, -7.072], [0.001, -0.0, -7.071], [3.997, 6.011, -5.676], [3.997, 2.004, -5.676], [0.003, 6.011, -5.66], [0.003, 2.004, -5.661], [6.011, 2.004, -4.25], [6.011, 6.011, -4.25], [2.004, 2.004, -4.25], [2.004, 6.011, -4.25], [6.011, 4.007, -2.834], [6.011, 8.014, -2.834], [2.004, 4.007, -2.834], [2.004, 8.014, -2.834], [0.0, 8.014, -1.417], [0.0, 4.007, -1.417], [4.007, 8.014, -1.417], [4.007, 4.007, -1.417], [0.0, 2.004, 0.0], [0.0, 6.011, 0.0], [4.007, 2.004, 0.0], [4.007, 6.011, 0.0], [2.004, 6.011, 1.417], [2.004, 2.004, 1.417], [6.011, 6.011, 1.417], [6.011, 2.004, 1.417], [2.004, 8.014, 2.834], [2.004, 4.007, 2.834], [6.011, 8.014, 2.834], [6.011, 4.007, 2.834], [4.007, 4.007, 4.25], [4.007, 8.014, 4.25], [0.0, 4.007, 4.25], [0.0, 0.0, 4.25], [4.013, 6.011, 5.664], [4.013, 2.003, 5.663], [0.003, 6.011, 5.669], [0.003, 2.004, 5.669], [2.012, 6.011, 7.08], [6.012, 6.011, 7.09], [2.012, 2.003, 7.08], [6.012, 2.003, 7.09], [2.017, 4.007, 8.489], [6.016, 4.007, 8.509], [6.016, 8.014, 8.509], [2.018, -0.0, 8.489], [4.006, 4.007, 9.925], [4.006, 8.014, 9.925], [0.021, 4.007, 9.923], [0.021, -0.0, 9.923], [4.006, 6.01, 11.321], [0.037, 2.003, 11.282], [0.037, 6.011, 11.282], [4.006, 2.003, 11.321], [2.025, 2.002, 12.876], [2.025, 6.009, 12.876], [4.792, 6.01, 13.694], [4.792, 2.003, 13.694], [7.342, 2.002, 13.683], [7.342, 6.01, 13.683], [0.784, -0.001, 14.163], [0.783, 4.006, 14.164], [3.321, -0.001, 14.479], [3.32, 4.006, 14.479], [6.053, 4.006, 15.101], [6.053, -0.001, 15.101], [1.492, 2.002, 15.629], [1.492, 6.01, 15.629], [4.331, 2.002, 16.246], [4.331, 6.009, 16.246], [6.956, 2.002, 16.403], [6.956, 6.009, 16.403], [2.924, -0.002, 16.986], [2.924, 4.006, 16.986], [0.321, -0.002, 17.202], [0.321, 4.006, 17.202], [5.436, -0.003, 17.876], [5.437, 4.005, 17.876], [2.16, 2.001, 18.361], [2.16, 6.009, 18.361], [7.289, 2.001, 18.949], [7.289, 6.008, 18.949], [4.696, 2.001, 19.229], [4.696, 6.008, 19.229], [0.682, -0.003, 19.723], [0.682, 4.004, 19.723], [3.284, -0.003, 19.979], [3.284, 4.004, 19.979], [6.187, -0.003, 20.604], [6.187, 4.003, 20.604], [1.458, 2.0, 21.086], [1.459, 6.007, 21.086], [4.353, 2.0, 21.753], [4.354, 6.007, 21.754], [6.937, 2.0, 21.979], [6.938, 6.007, 21.978], [2.945, -0.004, 22.505], [2.945, 4.003, 22.505], [0.34, -0.004, 22.695], [0.34, 4.003, 22.695], [5.494, -0.004, 23.375], [5.494, 4.002, 23.375], [2.144, 1.999, 23.848], [2.144, 6.006, 23.849], [7.309, 1.999, 24.49], [7.308, 6.006, 24.488], [4.734, 1.999, 24.717], [4.734, 6.006, 24.716], [0.722, -0.005, 25.211], [0.722, 4.003, 25.211], [3.32, -0.004, 25.391], [3.32, 4.002, 25.391]]}}, {"contact_face": "(001)", "contact_strains_percent": [4.9, 2.3], "area_angstrom2": 96.3, "formula": "Ga40Pd78Se54Zn48", "electron_barrier_eV": 1.28, "hole_barrier_eV": 1.01, "interface_energy_J_per_m2": 1.11, "k_mesh": [6, 2, 1], "largest_force_eV_per_angstrom": 0.036, "relaxation_settled": true, "thickest_mixed_layer_angstrom": 0.0, "contact_atoms": 118, "contact_atoms_over_3.6_angstrom_from_the_semiconductors": 94, "structure_from_the_learned_potential": {"lattice_angstrom": [[4.007, 4.007, 0.0], [-12.022, 12.022, 0.0], [-1.99, -0.982, 43.486]], "species": ["Pd", "Pd", "Pd", "Pd", "Ga", "Ga", "Ga", "Ga", "Pd", "Pd", "Pd", "Pd", "Pd", "Pd", "Pd", "Pd", "Ga", "Ga", "Ga", "Ga", "Pd", "Pd", "Pd", "Se", "Se", "Se", "Se", "Se", "Se", "Zn", "Zn", "Zn", "Zn", "Zn", "Zn", "Se", "Se", "Se", "Se", "Se", "Se", "Zn", "Zn", "Zn", "Zn", "Zn", "Zn", "Se", "Se", "Se", "Se", "Se", "Se", "Zn", "Zn", "Zn", "Zn", "Zn", "Zn", "Se", "Se", "Se", "Se", "Se", "Se", "Zn", "Zn", "Zn", "Zn", "Zn", "Zn", "Se", "Se", "Se", "Se", "Se", "Se", "Zn", "Zn", "Zn", "Zn", "Zn", "Zn", "Se", "Se", "Se", "Se", "Se", "Se", "Zn", "Zn", "Zn", "Zn", "Zn", "Zn", "Se", "Se", "Se", "Se", "Se", "Se", "Zn", "Zn", "Zn", "Zn", "Zn", "Zn", "Se", "Se", "Se", "Se", "Se", "Se", "Zn", "Zn", "Zn", "Zn", "Zn", "Zn", "Se", "Se", "Se", "Se", "Se", "Se", "Pd", "Pd", "Pd", "Ga", "Ga", "Ga", "Ga", "Pd", "Pd", "Pd", "Pd", "Pd", "Pd", "Pd", "Pd", "Ga", "Ga", "Ga", "Ga", "Pd", "Pd", "Pd", "Pd", "Pd", "Pd", "Pd", "Pd", "Ga", "Ga", "Ga", "Ga", "Pd", "Pd", "Pd", "Pd", "Pd", "Pd", "Pd", "Pd", "Ga", "Ga", "Ga", "Ga", "Pd", "Pd", "Pd", "Pd", "Pd", "Pd", "Pd", "Pd", "Ga", "Ga", "Ga", "Ga", "Pd", "Pd", "Pd", "Pd", "Pd", "Pd", "Pd", "Pd", "Ga", "Ga", "Ga", "Ga", "Pd", "Pd", "Pd", "Pd", "Pd", "Pd", "Pd", "Pd", "Ga", "Ga", "Ga", "Ga", "Pd", "Pd", "Pd", "Pd", "Pd", "Pd", "Pd", "Pd", "Ga", "Ga", "Ga", "Ga", "Pd", "Pd", "Pd", "Pd"], "cartesian_positions_angstrom": [[-1.354, 4.668, -15.774], [-7.363, 10.602, -15.8], [-10.359, 13.599, -15.726], [-4.358, 7.583, -15.746], [-4.858, 10.105, -15.072], [-7.846, 13.092, -15.034], [1.2, 4.087, -14.952], [-1.99, 7.152, -14.923], [-7.057, 7.865, -14.75], [-10.086, 10.898, -14.705], [-4.16, 4.922, -14.679], [-0.974, 1.846, -14.661], [0.037, 6.157, -13.795], [-5.896, 12.041, -13.744], [-8.874, 14.995, -13.648], [-2.946, 9.184, -13.635], [-2.192, 3.836, -13.595], [-8.143, 9.793, -13.556], [-4.989, 7.0, -13.375], [-11.072, 12.86, -13.341], [-5.685, 9.324, -12.865], [-8.612, 12.32, -12.77], [0.072, 3.692, -12.709], [-4.008, 5.71, -11.5], [-3.916, 10.455, -11.46], [0.018, 5.827, -11.332], [-8.096, 14.255, -11.296], [0.072, 1.789, -11.157], [-8.036, 10.361, -11.185], [-2.042, 6.023, -10.033], [-1.956, 9.945, -10.026], [-5.833, 10.044, -9.971], [-6.096, 14.043, -9.898], [1.96, 5.941, -9.886], [-9.967, 14.044, -9.769], [-5.973, 8.002, -8.603], [-2.027, 4.007, -8.558], [-2.026, 7.987, -8.559], [-5.986, 12.033, -8.504], [-10.006, 12.006, -8.413], [1.988, 4.018, -8.384], [-0.017, 8.017, -7.124], [-7.958, 8.019, -7.128], [-4.019, 8.011, -7.116], [-0.066, 4.024, -7.063], [-7.974, 11.997, -7.054], [0.008, 0.011, -7.015], [-8.0, 9.991, -5.663], [-8.01, 14.01, -5.649], [-4.012, 6.01, -5.688], [-4.002, 10.019, -5.695], [-0.008, 2.027, -5.641], [-0.013, 6.034, -5.668], [-2.004, 10.018, -4.25], [-6.011, 10.018, -4.25], [2.004, 6.011, -4.25], [-2.004, 6.011, -4.25], [-6.011, 14.025, -4.25], [2.004, 2.004, -4.25], [-6.011, 8.014, -2.834], [-6.011, 12.022, -2.834], [-2.004, 4.007, -2.834], [-2.004, 8.014, -2.834], [-10.018, 12.022, -2.834], [2.004, 4.007, -2.834], [0.0, 8.014, -1.417], [-4.007, 8.014, -1.417], [4.007, 4.007, -1.417], [0.0, 4.007, -1.417], [-4.007, 12.022, -1.417], [-8.014, 12.022, -1.417], [-4.007, 6.011, 0.0], [-4.007, 10.018, 0.0], [0.0, 2.004, 0.0], [0.0, 6.011, 0.0], [-8.014, 10.018, 0.0], [-8.014, 14.025, 0.0], [2.004, 6.011, 1.417], [-2.004, 6.011, 1.417], [-6.011, 14.025, 1.417], [2.004, 2.004, 1.417], [-2.004, 10.018, 1.417], [-6.011, 10.018, 1.417], [-2.004, 4.007, 2.834], [-2.004, 8.014, 2.834], [-10.018, 12.022, 2.834], [2.004, 4.007, 2.834], [-6.011, 8.014, 2.834], [-6.011, 12.022, 2.834], [4.007, 4.007, 4.25], [0.0, 4.007, 4.25], [-4.007, 12.022, 4.25], [-8.014, 12.022, 4.25], [0.0, 8.014, 4.25], [-4.007, 8.014, 4.25], [-0.002, 2.008, 5.688], [-0.005, 6.005, 5.696], [-8.041, 10.026, 5.642], [-8.039, 14.038, 5.669], [-3.982, 5.996, 5.663], [-3.993, 10.013, 5.65], [-6.024, 10.012, 7.014], [-1.98, 9.979, 7.054], [-10.037, 10.087, 7.063], [-2.002, 2.018, 7.115], [1.999, 2.023, 7.124], [-2.012, 5.955, 7.128], [-6.028, 12.039, 8.384], [-5.998, 8.003, 8.414], [-2.023, 7.991, 8.505], [2.026, 4.032, 8.558], [-10.022, 12.047, 8.56], [-1.994, 3.97, 8.603], [-4.03, 11.974, 9.764], [-7.949, 12.069, 9.889], [-4.031, 8.104, 9.9], [-0.033, 7.838, 9.966], [0.071, 3.966, 10.027], [-0.017, 0.042, 10.034], [-4.347, 6.033, 11.186], [-7.808, 9.947, 11.156], [-4.24, 10.105, 11.294], [-7.839, 14.011, 11.334], [-0.437, 5.924, 11.464], [0.292, 2.009, 11.5], [-9.707, 9.954, 12.709], [-6.312, 6.612, 12.769], [-3.31, 3.69, 12.87], [-6.85, 9.08, 13.336], [-0.984, 2.991, 13.384], [-3.78, 6.152, 13.557], [-9.851, 12.22, 13.595], [0.838, 4.955, 13.639], [-4.98, 10.886, 13.648], [-2.018, 7.905, 13.747], [-8.165, 14.001, 13.798], [-7.858, 11.006, 14.657], [-4.894, 8.092, 14.702], [1.09, 2.168, 14.69], [-1.853, 5.06, 14.753], [2.87, 4.006, 14.932], [-6.092, 12.838, 14.95], [-3.073, 9.857, 15.03], [-0.084, 6.868, 15.075], [-1.574, 2.363, 15.754], [-7.593, 8.363, 15.721], [-4.592, 5.364, 15.799], [-10.682, 11.382, 15.776], [0.423, 4.394, 16.404], [-2.59, 7.376, 16.438], [-5.59, 10.393, 16.371], [-8.626, 13.348, 16.405], [-2.067, 4.898, 17.231], [-5.072, 7.901, 17.19], [-8.082, 10.898, 17.156], [0.926, 1.88, 17.171], [0.137, 7.087, 17.515], [-2.884, 10.093, 17.483], [-5.891, 13.101, 17.429], [3.115, 4.062, 17.46], [-1.046, 2.901, 18.481], [-4.06, 5.914, 18.507], [-7.065, 8.917, 18.448], [-10.07, 11.914, 18.472], [1.142, 5.08, 18.766], [-1.871, 8.101, 18.776], [-4.886, 11.109, 18.73], [-7.882, 14.103, 18.737], [-1.345, 5.612, 19.558], [-4.36, 8.62, 19.53], [-7.364, 11.621, 19.498], [1.651, 2.595, 19.518], [-3.346, 3.609, 20.221], [-6.361, 6.618, 20.201], [-9.367, 9.618, 20.168], [-0.354, 0.598, 20.197], [-0.865, 3.087, 20.966], [-3.869, 6.095, 20.981], [-6.875, 9.105, 20.932], [-9.887, 12.11, 20.946], [0.952, 4.899, 21.248], [-2.055, 7.909, 21.253], [-5.061, 10.916, 21.212], [-8.07, 13.921, 21.218], [-1.876, 5.079, 22.282], [-4.885, 8.09, 22.257], [-7.892, 11.096, 22.231], [1.127, 2.079, 22.259], [-0.059, 6.896, 22.545], [-3.068, 9.905, 22.534], [-6.074, 12.912, 22.501], [2.946, 3.893, 22.541], [-1.579, 2.371, 23.308], [-4.587, 5.378, 23.308], [-7.599, 8.379, 23.263], [-10.606, 11.39, 23.277], [0.422, 4.373, 23.985], [-2.578, 7.38, 23.985], [-5.595, 10.381, 23.935], [-8.602, 13.395, 23.95], [-2.058, 4.893, 24.758], [-5.06, 7.893, 24.732], [-8.082, 10.906, 24.707], [0.935, 1.898, 24.744], [0.129, 7.079, 25.019], [-2.884, 10.08, 25.016], [-5.897, 13.096, 24.978], [3.125, 4.076, 25.03], [-1.057, 2.898, 26.054], [-4.041, 5.918, 26.039], [-7.07, 8.897, 25.974], [-10.075, 11.918, 25.998], [1.147, 5.09, 26.327], [-1.856, 8.11, 26.326], [-4.88, 11.104, 26.259], [-7.883, 14.106, 26.291], [-1.302, 5.636, 27.088], [-4.373, 8.611, 27.091], [-7.357, 11.622, 27.048], [1.648, 2.599, 27.111]]}, "structure_relaxed_in_r2scan": {"lattice_angstrom": [[4.007, 4.007, 0.0], [-12.022, 12.022, 0.0], [-1.985, -1.008, 43.474]], "species": ["Pd", "Pd", "Pd", "Pd", "Ga", "Ga", "Ga", "Ga", "Pd", "Pd", "Pd", "Pd", "Pd", "Pd", "Pd", "Pd", "Ga", "Ga", "Ga", "Ga", "Pd", "Pd", "Pd", "Se", "Se", "Se", "Se", "Se", "Se", "Zn", "Zn", "Zn", "Zn", "Zn", "Zn", "Se", "Se", "Se", "Se", "Se", "Se", "Zn", "Zn", "Zn", "Zn", "Zn", "Zn", "Se", "Se", "Se", "Se", "Se", "Se", "Zn", "Zn", "Zn", "Zn", "Zn", "Zn", "Se", "Se", "Se", "Se", "Se", "Se", "Zn", "Zn", "Zn", "Zn", "Zn", "Zn", "Se", "Se", "Se", "Se", "Se", "Se", "Zn", "Zn", "Zn", "Zn", "Zn", "Zn", "Se", "Se", "Se", "Se", "Se", "Se", "Zn", "Zn", "Zn", "Zn", "Zn", "Zn", "Se", "Se", "Se", "Se", "Se", "Se", "Zn", "Zn", "Zn", "Zn", "Zn", "Zn", "Se", "Se", "Se", "Se", "Se", "Se", "Zn", "Zn", "Zn", "Zn", "Zn", "Zn", "Se", "Se", "Se", "Se", "Se", "Se", "Pd", "Pd", "Pd", "Ga", "Ga", "Ga", "Ga", "Pd", "Pd", "Pd", "Pd", "Pd", "Pd", "Pd", "Pd", "Ga", "Ga", "Ga", "Ga", "Pd", "Pd", "Pd", "Pd", "Pd", "Pd", "Pd", "Pd", "Ga", "Ga", "Ga", "Ga", "Pd", "Pd", "Pd", "Pd", "Pd", "Pd", "Pd", "Pd", "Ga", "Ga", "Ga", "Ga", "Pd", "Pd", "Pd", "Pd", "Pd", "Pd", "Pd", "Pd", "Ga", "Ga", "Ga", "Ga", "Pd", "Pd", "Pd", "Pd", "Pd", "Pd", "Pd", "Pd", "Ga", "Ga", "Ga", "Ga", "Pd", "Pd", "Pd", "Pd", "Pd", "Pd", "Pd", "Pd", "Ga", "Ga", "Ga", "Ga", "Pd", "Pd", "Pd", "Pd", "Pd", "Pd", "Pd", "Pd", "Ga", "Ga", "Ga", "Ga", "Pd", "Pd", "Pd", "Pd"], "cartesian_positions_angstrom": [[-1.36, 4.714, -15.784], [-7.371, 10.62, -15.814], [-10.349, 13.627, -15.716], [-4.333, 7.597, -15.734], [-4.866, 10.112, -15.042], [-7.861, 13.096, -15.016], [1.209, 4.088, -14.907], [-1.967, 7.196, -14.91], [-7.03, 7.89, -14.777], [-10.091, 10.908, -14.749], [-4.146, 4.957, -14.668], [-0.958, 1.832, -14.692], [0.021, 6.154, -13.777], [-5.917, 12.036, -13.753], [-8.844, 14.993, -13.647], [-2.954, 9.212, -13.637], [-2.177, 3.794, -13.648], [-8.162, 9.786, -13.581], [-4.985, 7.024, -13.359], [-11.068, 12.868, -13.342], [-5.706, 9.335, -12.798], [-8.612, 12.279, -12.77], [0.063, 3.666, -12.713], [-4.038, 5.762, -11.473], [-3.905, 10.444, -11.427], [0.014, 5.808, -11.322], [-8.123, 14.248, -11.287], [0.083, 1.741, -11.159], [-8.011, 10.289, -11.2], [-2.053, 6.029, -10.037], [-1.968, 9.95, -9.987], [-5.82, 10.024, -9.95], [-6.112, 14.043, -9.917], [1.97, 5.948, -9.898], [-9.981, 14.045, -9.76], [-5.978, 8.003, -8.567], [-2.03, 4.01, -8.561], [-2.024, 7.981, -8.547], [-5.985, 12.034, -8.516], [-10.008, 11.998, -8.419], [1.986, 4.024, -8.389], [-0.012, 8.011, -7.123], [-7.971, 8.024, -7.12], [-4.014, 8.01, -7.1], [-0.068, 4.023, -7.073], [-7.974, 11.995, -7.068], [0.007, 0.008, -7.023], [-8.001, 9.998, -5.662], [-8.01, 14.007, -5.654], [-4.012, 6.004, -5.684], [-4.001, 10.023, -5.688], [-0.007, 2.025, -5.647], [-0.012, 6.029, -5.668], [-2.004, 10.018, -4.25], [-6.011, 10.018, -4.25], [2.004, 6.011, -4.25], [-2.004, 6.011, -4.25], [-6.011, 14.025, -4.25], [2.004, 2.004, -4.25], [-6.011, 8.014, -2.834], [-6.011, 12.022, -2.834], [-2.004, 4.007, -2.834], [-2.004, 8.014, -2.834], [-10.018, 12.022, -2.834], [2.004, 4.007, -2.834], [0.0, 8.014, -1.417], [-4.007, 8.014, -1.417], [4.007, 4.007, -1.417], [0.0, 4.007, -1.417], [-4.007, 12.022, -1.417], [-8.014, 12.022, -1.417], [-4.007, 6.011, 0.0], [-4.007, 10.018, 0.0], [0.0, 2.004, 0.0], [0.0, 6.011, 0.0], [-8.014, 10.018, 0.0], [-8.014, 14.025, 0.0], [2.004, 6.011, 1.417], [-2.004, 6.011, 1.417], [-6.011, 14.025, 1.417], [2.004, 2.004, 1.417], [-2.004, 10.018, 1.417], [-6.011, 10.018, 1.417], [-2.004, 4.007, 2.834], [-2.004, 8.014, 2.834], [-10.018, 12.022, 2.834], [2.004, 4.007, 2.834], [-6.011, 8.014, 2.834], [-6.011, 12.022, 2.834], [4.007, 4.007, 4.25], [0.0, 4.007, 4.25], [-4.007, 12.022, 4.25], [-8.014, 12.022, 4.25], [0.0, 8.014, 4.25], [-4.007, 8.014, 4.25], [0.006, 2.008, 5.684], [-0.005, 6.005, 5.688], [-8.036, 10.026, 5.649], [-8.034, 14.038, 5.669], [-3.988, 5.997, 5.663], [-3.989, 10.014, 5.655], [-6.019, 10.013, 7.024], [-1.978, 9.977, 7.071], [-10.035, 10.088, 7.074], [-2.0, 2.01, 7.101], [2.005, 2.016, 7.124], [-2.014, 5.967, 7.121], [-6.03, 12.042, 8.39], [-5.988, 8.006, 8.422], [-2.015, 7.988, 8.518], [2.034, 4.028, 8.549], [-10.023, 12.05, 8.564], [-1.993, 3.974, 8.569], [-4.029, 11.987, 9.762], [-7.953, 12.058, 9.902], [-4.025, 8.114, 9.921], [-0.007, 7.823, 9.954], [0.066, 3.971, 9.991], [-0.022, 0.05, 10.04], [-4.27, 6.003, 11.202], [-7.759, 9.938, 11.164], [-4.227, 10.127, 11.287], [-7.822, 14.014, 11.33], [-0.42, 5.908, 11.436], [0.239, 2.034, 11.478], [-9.686, 9.964, 12.713], [-6.264, 6.609, 12.771], [-3.323, 3.701, 12.811], [-6.846, 9.066, 13.339], [-1.012, 2.979, 13.37], [-3.771, 6.158, 13.585], [-9.804, 12.202, 13.654], [0.813, 4.958, 13.646], [-4.975, 10.854, 13.643], [-2.014, 7.92, 13.762], [-8.158, 14.014, 13.788], [-7.845, 10.976, 14.692], [-4.888, 8.086, 14.748], [1.057, 2.147, 14.68], [-1.869, 5.026, 14.785], [2.821, 3.973, 14.935], [-6.09, 12.818, 14.905], [-3.074, 9.87, 15.014], [-0.088, 6.868, 15.054], [-1.577, 2.335, 15.749], [-7.61, 8.347, 15.711], [-4.597, 5.361, 15.821], [-10.72, 11.388, 15.793], [0.398, 4.378, 16.42], [-2.584, 7.364, 16.445], [-5.609, 10.373, 16.384], [-8.66, 13.321, 16.397], [-2.077, 4.897, 17.271], [-5.081, 7.898, 17.226], [-8.103, 10.881, 17.186], [0.901, 1.859, 17.18], [0.143, 7.08, 17.496], [-2.891, 10.096, 17.466], [-5.909, 13.096, 17.377], [3.09, 4.052, 17.441], [-1.044, 2.901, 18.499], [-4.051, 5.934, 18.534], [-7.067, 8.921, 18.463], [-10.071, 11.926, 18.503], [1.154, 5.094, 18.771], [-1.846, 8.128, 18.77], [-4.88, 11.135, 18.709], [-7.866, 14.113, 18.704], [-1.328, 5.636, 19.564], [-4.343, 8.647, 19.528], [-7.347, 11.638, 19.486], [1.66, 2.615, 19.5], [-3.329, 3.636, 20.227], [-6.341, 6.631, 20.212], [-9.365, 9.634, 20.154], [-0.352, 0.619, 20.197], [-0.859, 3.106, 20.985], [-3.856, 6.105, 21.014], [-6.871, 9.117, 20.942], [-9.885, 12.122, 20.976], [0.951, 4.905, 21.245], [-2.061, 7.92, 21.245], [-5.066, 10.924, 21.182], [-8.077, 13.93, 21.18], [-1.89, 5.073, 22.318], [-4.901, 8.084, 22.268], [-7.905, 11.092, 22.231], [1.116, 2.075, 22.262], [-0.08, 6.881, 22.512], [-3.103, 9.894, 22.514], [-6.098, 12.896, 22.466], [2.927, 3.873, 22.52], [-1.592, 2.353, 23.312], [-4.618, 5.367, 23.313], [-7.627, 8.366, 23.251], [-10.63, 11.361, 23.269], [0.401, 4.351, 23.99], [-2.604, 7.365, 23.993], [-5.618, 10.357, 23.926], [-8.632, 13.369, 23.937], [-2.069, 4.872, 24.793], [-5.079, 7.87, 24.736], [-8.109, 10.867, 24.705], [0.903, 1.878, 24.742], [0.118, 7.073, 24.981], [-2.888, 10.07, 24.995], [-5.917, 13.072, 24.947], [3.116, 4.067, 25.007], [-1.052, 2.906, 26.094], [-4.028, 5.934, 26.058], [-7.067, 8.881, 25.992], [-10.079, 11.913, 26.005], [1.159, 5.103, 26.291], [-1.834, 8.122, 26.309], [-4.883, 11.104, 26.217], [-7.884, 14.098, 26.243], [-1.275, 5.662, 27.09], [-4.355, 8.627, 27.073], [-7.351, 11.604, 27.037], [1.664, 2.6, 27.082]]}}], "notes_on_the_results": {"notes": ["in cells 1 and 2 the two interfaces together are rich in the semiconductor's anions, as the search could choose among a face's endings and add atoms; a real contact with fewer to draw on could have another barrier", "the chemical potentials given are in the middle of the range that the two crystals allow; the search could add or remove atoms at those, as if from a reservoir, and the interface energy includes what that gained; had the two crystals been their only source, with pure elements left over, the same cells would give about 1.5 J/m², or less if those elements reacted in turn", "the calculated gap is 0.2 to 0.4 eV narrower than the measured one"]}, "run_times": ["structure search with the learned potential PET-MAD, 3 runs (140 to 220 atoms): 661 to 862 s each on 16 vCPUs (AMD EPYC).", "r²SCAN relaxation in our DFT code (140 atoms): 171 s on 16 vCPUs (AMD EPYC).", "r²SCAN single point in our DFT code (140 atoms): 297 s on 60 vCPUs (AMD EPYC).", "r²SCAN relaxation in our DFT code (220 atoms): 290 s on 60 vCPUs (AMD EPYC).", "r²SCAN single point in our DFT code (220 atoms): 224 s on 60 vCPUs (Intel Xeon)."]}